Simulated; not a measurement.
{"formula": "YCu2Sb2", "space_group": "Cmcm", "property": "optical response and colour of a metal", "method": {"name": "r²SCAN", "program": "dft", "known_error": "In our tests on 21 metals, its reflectance near 633 nm missed the measured one by 4 percentage points in the median, but by 19 to 28 in copper, TiN and AuAl₂, and in an earlier test by 38 in VN."}, "notes": ["The spectrum is that of independent particles, without local fields or spin–orbit coupling. The free electrons' damping isn't calculated, but taken as 0.1 eV. The transitions between bands are smeared by 0.1 eV, and their lifetimes, which would smooth peaks and dips, are left out.", "A reflectance is a flat surface's at normal incidence, and the colour is that of its mirror reflection in daylight. They and ε are means over polarisations. The film is free-standing and has that mean ε, and the sunlight is AM1.5G. The sphere is far smaller than the wavelength, and a value for a range is a mean over photon energy. The dip is the lowest clear local minimum from 390 to 750 nm, and its place is only rough.", "r²SCAN puts the filled d bands of Cu too high, so any transitions from them begin too low, in a true metal by some tenths of an eV.", "The lowest plasmon is taken as the first energy at which ε₁ rises through zero with an ε₂ under 2, or under 5 if that zero is sharp. The strongest peak of energy loss can lie far higher. Over 8 eV ε₁ often grazes zero, so the plasmon can be many eV wide, and another zero could have counted. Its energy hasn't been tested against measurement."], "structure": {"cell": {"a": 4.296, "b": 22.381, "c": 4.281}, "sites": [["Y", "4c", 0, 0.1406, 0.25], ["Cu", "4c", 0, 0.5291, 0.25], ["Cu", "4c", 0, 0.9714, 0.25], ["Sb", "4c", 0, 0.4023, 0.25], ["Sb", "4c", 0, 0.7499, 0.25]], "relaxed_in": "r²SCAN", "starting_structure": "a calculated one from the Alexandria database"}, "values": {"unscreened_plasma_energy_of_free_electrons_eV": 4.27, "least_unscreened_plasma_energy_over_polarisations_eV": 1.74, "polarisation_of_plasmon_and_onset": "along a", "lowest_plasmon_eV": 15.05, "interband_onset_eV": null, "reflectance_percent": {"450 nm": 47, "550 nm": 52, "633 nm": 49, "650 nm": 48}, "permittivity_at_633_nm": {"ε1": 5.4, "ε2": 18}, "dip_in_reflectance": {"wavelength_nm": 460, "reflectance_percent": 46}, "interband_ε2": {"0.5 eV": 57, "0.75 eV": 41, "1 eV": 28, "1.25 eV": 21, "1.5 eV": 14, "2 eV": 19, "3 eV": 17, "5 eV": 7.8}, "colour_CIELAB": {"L*": 77, "a*": -3, "b*": 4, "C*": 5}, "sunlight_absorbed_by_an_opaque_piece_percent": 43, "daylight_through_a_10_nm_film_percent": 24, "width_of_hyperbolic_range_eV": 0.0, "absorption_of_a_small_sphere_in_water_um2_per_um3": {"400 to 700 nm": 14, "700 to 1350 nm": 6.4}, "mean_interband_ε2_from_800_to_2500_nm": 30}, "ground_state": {"method": "r²SCAN", "program": "dft", "energy_above_hull_meV_per_atom": 35, "magnetic_order": "none"}, "notes_on_the_results": {"notes": ["The free electrons' plasma energy is 4.27 eV (5.1 along a, 1.7 along b and 5.1 along c). The plasmon is given for light polarised along a, where the crystal conducts best. That polarisation's ε₁ first rises through zero at 1.71 eV, but with an ε₂ of 13 that is too damped to count as a plasmon. The lowest zero that is sharp, or has little loss, is the plasmon at 15.05 eV.", "Up to 8 eV, the mean ε₂ of the transitions between bands has a local peak of 19 at 2.2 eV. For light polarised along a, the ε₂ of the transitions between bands is already over 1 at 0.3 eV, the lowest energy that is looked at, so no onset is given. A clear window, in which it stays under 1 just above the plasmon, is looked for only where the plasmon lies under 5 eV.", "The absorption of a small sphere of it in water has no strong, clear peak between 0.5 and 5 eV, but rises to 67 μm² per μm³ by 5 eV. The sphere's plasmon needs ε₁ near −3.5 and a small ε₂.", "From 0.3 eV, the lowest energy that is looked at, to 1.78 eV, ε₁ is negative for one polarisation and positive for another, and that is the widest of several such stretches. But to count as hyperbolic it has to be larger in size than ε₂ in both, and no such range is 0.05 eV wide. Within that stretch it comes nearest at 0.60 eV, where ε is −84 + 77i along a, 22 + 27i along b and −44 + 79i along c."]}, "run_times": {"this_property": ["r²SCAN single point with independent-particle optics (10 atoms, 280 k-points, 140-point k-mesh for the optics, 149 bands, k·p interpolation between the k-points): 1.7 min on 4 vCPUs (AMD EPYC)."]}}